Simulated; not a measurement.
{"formula": "Sr3TiO5", "space_group": "I4/mcm", "property": "surface energy and band edges", "of": {"face": "(1 1 1)", "termination": "O, with 2 O (out of SrO3) at 0.43 Å, half a plane of Sr2Ti2 at 0.87 Å, SrO (out of SrO3) at 1.36 Å and Sr2O2 at 1.99 Å beneath it as cut"}, "method": {"name": "r²SCAN on a slab", "program": "dft"}, "notes": ["The cut isn't flat, but goes round some atoms.", "The cut breaks 31.3 Sr–O (2.45 to 2.87 Å) bonds per nm², for the two new faces together.", "The slab is bare and stoichiometric. A learned potential (PET-OMat) chose its cut and starting positions, from which r²SCAN relaxed it, with its middle held.", "The remaining notes are on the crystal's structure and ground state.", "In a wide-gap oxide of Ti, V, Nb, Ta, Mo or W, the gap in r²SCAN is typically 0 to 15% below the measured edge of absorption, by our tests."], "caution": "Some of these results are doubtful; see the notes after them.", "structure": {"cell": {"a": 6.897, "c": 11.448}, "sites": [["Sr", "4a", 0, 0, 0.25], ["Sr", "8h", 0.1791, 0.6791, 0], ["Ti", "4b", 0, 0.5, 0.25], ["O", "4c", 0, 0, 0], ["O", "16l", 0.1453, 0.6453, 0.3474]], "relaxed_in": "r²SCAN", "starting_structure": "a calculated one from the Alexandria database", "slab": {"atoms": 144, "thickness_A": 17.9, "surface_cell": {"a": 9.75, "b": 13.37, "gamma": 111.4}}}, "values": {"surface_energy_J_per_m2": null, "ionisation_energy_eV": null, "electron_affinity_eV": null}, "ground_state": {"method": "r²SCAN", "program": "dft", "energy_above_hull_meV_per_atom": 64, "magnetic_order": "none"}, "notes_on_the_results": {"notes": ["More than 3.5 Å below the face, neighbouring atoms move 0.8 Å against each other as the slab relaxes, so it may no longer be a piece of this crystal. So its figures are unreliable, and none is given as a value."], "on_the_method": {"known_error": "None applies, since it gives no value."}}, "run_times": {"this_property": ["The learned potential PET-OMat, first guess at the structure, which DFT may not use (18 atoms): 18 s on 4 vCPUs (Intel Xeon).", "The learned potential PET-OMat, screening and relaxations of candidate slabs, 4 runs (at most 128 atoms): from 3.2 min (1 face) to 12 min (12 faces) on 16 vCPUs (AMD EPYC), summing to 25 min.", "r²SCAN relaxation in a fixed cell (90 atoms, 4 k-points, cell with vacuum, 7 steps): 5 s on one H100 GPU.", "r²SCAN relaxation in a fixed cell, 8 runs (cell with vacuum): from 18 s (54 atoms, 6 k-points, 7 steps) to 4.3 min (144 atoms, 4 k-points, 10 steps) on 16 vCPUs, summing to 12 min.", "r²SCAN single point, 4 runs: from 15 s (18 atoms, 45 k-points) to 3.9 min (90 atoms, 6 k-points, cell with vacuum) on 4 vCPUs (Intel Xeon), summing to 5.2 min.", "r²SCAN single point, 11 runs (cell with vacuum): from 11 s (90 atoms, 2 k-points) to 2.2 min (144 atoms, 6 k-points) on 16 vCPUs, summing to 7.7 min.", "r²SCAN single point with band energies, 4 runs (cell with vacuum): from 72 s (90 atoms, 9 k-points, bands at 13 k-points) to 3.6 min (144 atoms, 6 k-points, bands at 14 k-points) on 16 vCPUs, summing to 9.4 min.", "r²SCAN single point with band energies (18 atoms, 3×3×3 k-mesh, bands at 1 k-point): 9 s on 4 vCPUs (Intel Xeon).", "HSE06 single point with band energies (18 atoms, 3×3×3 k-mesh, bands at 2 k-points): 12 s on 16 vCPUs (AMD EPYC).", "HSE06 single point, 2 runs (cell with vacuum): 94 s (54 atoms, 4 k-points) and 99 s (90 atoms, 2 k-points) on 16 vCPUs (Intel Xeon).", "Together these used 16 vCPU-hours and 5 s of an H100.", "These runs were for 5 cuts of its faces together."]}}